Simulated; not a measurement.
{"step": "Al(CH3)3* + RhCl(PF3)2* → Al(CH3)3Cl* + Rh(PF3)2*", "face": "Rh(100)", "about": "Part of a network of reactions for the thermal atomic layer deposition of Rh on itself. The slab was cut from the crystal at rev-vdW-DF2's lattice (a = 3.811 Å), and is 7.6 Å thick, with its lowest 60% of atoms held. In rev-vdW-DF2 its surface energy is 14% above that of the lowest face that was tried, (111). In rev-vdW-DF2's tests of this slab with Cl, CO and an adatom, a finer k-mesh than the energies' moved an energy of adsorption by up to 0.01 eV (0.6%), a wider cell (where the site was the same) by 0.007 eV (0.4%), and more held layers by 0.02 eV (1.1%), where the percentages are of those energies' mean size.", "method": "Plane-wave PAW DFT in our DFT code. rev-vdW-DF2 made the structures and vibrations, from starts that learned potentials proposed, and r²SCAN+rVV10, optB88-vdW and RPBE are single points on those structures. optB88-vdW is close kin to rev-vdW-DF2, so their agreement shows little, and RPBE has no dispersion, so it binds large fragments too weakly. A star marks what is adsorbed. Each fragment is alone in its cell on a clean face, where a film that grows is crowded and rough. Energies are electronic, with no zero-point energy unless they say so. The slab is Rh80, with its lowest 48 atoms held, in a cell of 1.16 nm² by 25 Å, with a dipole correction. Its k-mesh is 2×2 shifted for structures and 3×3 for energies, which are extrapolated from a Gaussian smearing of 0.2 eV. Each energy had a search for lower electronic states. rev-vdW-DF2's also tested for a magnet, and the other methods have spin only where it found one. Reactants and products are each at their lowest found, and apart, from runs that aren't among those timed here. For a metal complex that any cycle doses, a whole silane, H2, O2, O3 and N2O, that is only among the forms in which it lands from the gas.", "search": "The learned potential PET-MAD began 36 scans and 80 guesses with the bonds half made, and refined the lowest.", "known_errors": ["Against 9 binding energies of H, O and small molecules on Ru, Rh and Ir, derived from measurements, the mean absolute error was 0.33 eV (29% of the mean size) in rev-vdW-DF2, 0.49 (43%) in r²SCAN+rVV10, 0.33 (29%) in optB88-vdW and 0.29 (25%) in RPBE. In rev-vdW-DF2, all of them were too strong. RPBE's error is mostly that of NH₃ and two alkanes, which it binds too weakly or not at all. In rev-vdW-DF2, 7 differences between them of over 0.2 eV (0.61 on average) were 25% off, and 100% had the right sign. So rev-vdW-DF2 missed our pass mark (0.2 eV and 25%, with differences under 50% off and 85% right in sign). Trends between faces are barely tested. No measured case had a halogen, a precursor or a large ligand, or was on Mo or a compound.", "In all 26 whole reactions that were checked against tabulated enthalpies (of metal halides, carbonyls and RuO₄), all four methods put the way from the gaseous precursor to the film too far uphill, by a mean 1.6 to 1.9 eV a molecule (47% to 57% of the mean size). Their spread doesn't show this error, and how it's shared among the steps is unknown.", "A random 162 steps were searched again on PET-MAD alone, about three times as hard and from another seed. In rev-vdW-DF2 its top was over 0.1 eV lower (about 14% of a typical barrier) in 24, and that much higher in 11. Only 10 of the lower ones were converged saddles that lead to the products, and those were at most 0.5 eV lower.", "As a test of the program alone, VASP made r²SCAN+rVV10 single points on the same structures for 1099 steps of smaller fragments without spin. Its barriers differed from our DFT code's by a mean 0.004 eV (0.6% of their mean size), and by at most 0.03."], "outcome": "Its barrier is unknown, which doesn't show that the step is slow. The search with the potential found no path from these reactants to these products.", "reaction_energy_eV": {"rev-vdW-DF2": 1.09, "r²SCAN+rVV10": 1.25, "optB88-vdW": 0.93, "RPBE": 0.71, "range": "0.54 eV, 54% of their mean size (0.32 eV without RPBE)", "signs": "agree"}, "notes": ["Whatever has over nine atoms other than H is in a wider cell than the rest. Each energy is taken against its own cell's clean slab."], "doubts": ["Some of these results are doubtful; see the notes after them."], "notes_on_the_results": {"doubts": ["RhCl(PF3)2* is 0.17 eV higher in rev-vdW-DF2 in the lowest pose found with no bond past the usual limit.", "Rh(PF3)2* has a ligand that touches its Rh only by another atom than the usual P, which is 3.09 Å away.", "Rh(PF3)2* has a ligand that touches its Rh only by another atom than the usual P, which is 3.09 Å away."]}, "run_times": ["a search for a fragment's poses with the learned potential PET-MAD (138 atoms): 2,310 s on 16 vCPUs (AMD EPYC).", "a search for a step's saddles with the learned potential PET-MAD (148 atoms): 2,586 s on 16 vCPUs (AMD EPYC)."]}